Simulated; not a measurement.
{"formula": "C10H18O4Sn2", "space_group": "P-1", "property": "Bader charges", "method": {"name": "r²SCAN+rVV10, with Bader's analysis of the density", "program": "our DFT code", "known_error": "In our tests on over 100 crystals, our DFT code's and VASP's mean charges of an element differed by 0.01 e in the median, and by about 0.3 e at most, in perchlorates, where our DFT code's match a calculation with all the electrons."}, "notes": ["Sites are numbered by element in the order of the structure's list, and are given only where an element's atoms differ by 0.05 e or more.", "A Bader charge is not an oxidation state: in a salt it's usually smaller, and in an alloy it also counts how the atoms share the space.", "Our own script averages the atoms' charges, and gives any maximum of the density on a bond between two like atoms of a non-metal or metalloid to those atoms.", "The values leave out spin–orbit coupling.", "The remaining notes are on the crystal's structure and ground state.", "The gap in r²SCAN+rVV10 is typically 20 to 30% too narrow, by our tests."], "caution": "The crystal's structure or ground state is in some doubt; see the notes after the results.", "structure": {"cell": {"a": 6.52, "b": 10.048, "c": 10.996, "alpha": 105.17, "beta": 102.02, "gamma": 90.57}, "sites": [["Sn", "2i", 0.0693, 0.2432, 0.2646], ["Sn", "2i", 0.4358, 0.2569, 0.7883], ["H", "2i", 0.0771, -0.0286, 0.156], ["H", "2i", 0.0533, 0.3545, 0.7195], ["H", "2i", 0.1746, 0.0647, 0.0603], ["H", "2i", 0.1841, 0.4968, 0.4266], ["H", "2i", 0.2054, 0.8192, 0.2887], ["H", "2i", 0.2351, 0.4094, 0.6396], ["H", "2i", 0.2523, 0.7526, 0.6163], ["H", "2i", 0.244, 0.4939, 0.8046], ["H", "2i", 0.3273, 0.471, 0.3017], ["H", "2i", 0.339, 0.0476, 0.2058], ["H", "2i", 0.3344, 0.8536, 0.7787], ["H", "2i", 0.3275, 0.6703, 0.7421], ["H", "2i", 0.3881, 0.2756, 0.0309], ["H", "2i", 0.3784, 0.7642, 0.4121], ["H", "2i", 0.4024, 0.3922, 0.4307], ["H", "2i", 0.3632, 0.7866, 0.9887], ["H", "2i", 0.4052, 0.0999, 0.9466], ["H", "2i", 0.418, 0.9326, 0.393], ["C", "2i", 0.0106, 0.5858, 0.9649], ["C", "2i", 0.0737, 0.0779, 0.4753], ["C", "2i", 0.0899, 0.033, 0.593], ["C", "2i", 0.1504, 0.5262, 0.0571], ["C", "2i", 0.1787, 0.0592, 0.1582], ["C", "2i", 0.2138, 0.3953, 0.7313], ["C", "2i", 0.2707, 0.4234, 0.3678], ["C", "2i", 0.2507, 0.7577, 0.7165], ["C", "2i", 0.3673, 0.8251, 0.3424], ["C", "2i", 0.4703, 0.2056, 0.9666], ["O", "2i", 0.0262, 0.6898, 0.924], ["O", "2i", 0.1662, 0.1728, 0.4488], ["O", "2i", 0.196, 0.0721, 0.7065], ["O", "2i", 0.3323, 0.5529, 0.1261]], "relaxed_in": "r²SCAN+rVV10", "starting_structure": "a calculated one from the Materials Cloud three-dimensional crystals database, as copied in the data set Massive Atomic Diversity"}, "values": {"mean_charges_e": {"Sn": 1.82, "H": 0.04, "C": 0.08, "O": -1.28}, "charges_of_unlike_sites_e": {"H1": 0.04, "H2": 0.02, "H3": 0.05, "H4": 0.02, "H5": 0.02, "H6": 0.04, "H7": 0.02, "H8": 0.03, "H9": 0.07, "H10": 0.03, "H11": 0.04, "H12": 0.04, "H13": 0.04, "H14": 0.03, "H15": 0.04, "H16": 0.07, "H17": 0.03, "H18": 0.03, "C1": 0.88, "C2": 0.88, "C3": 0.87, "C4": 0.87, "C5": -0.45, "C6": -0.45, "C7": -0.47, "C8": -0.45, "C9": -0.44, "C10": -0.47}, "mean_basin_volumes_Å3": {"Sn": 16.3, "H": 7.0, "C": 11.1, "O": 16.7}}, "ground_state": {"method": "r²SCAN+rVV10", "program": "our DFT code", "energy_above_hull_meV_per_atom": 236, "magnetic_order": "none"}, "notes_on_the_results": {"notes": ["The remaining notes are on the crystal's structure and ground state.", "The crystal's relaxation moved far from the starting structure."]}, "run_times": {"this_property": ["Our DFT code, r²SCAN+rVV10 single point with Bader charges (68 atoms, 60 k-points): 38 s on 16 vCPUs (AMD EPYC)."]}}